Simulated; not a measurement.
{"formula": "TlAg3TiSe4", "space_group": "P-43m", "property": "electric field gradients and quadrupole couplings", "method": {"name": "r²SCAN+rVV10", "program": "dft", "known_error": "In our tests on 74 crystals, 83 quadrupole couplings of various elements lay typically 10% from the measured ones, and within 25% four times in five, though small ones can be far off."}, "notes": ["The gradients are for atoms at rest. Vzz is the tensor's principal value of largest size.", "Spin–orbit coupling is left out, which can move the gradients at and beside Tl. In our tests it moved some heavy elements' by next to nothing, and Bi's in Bi₂Se₃ by over half.", "The remaining notes are on the crystal's structure and ground state.", "r²SCAN+rVV10 puts Cu's and Ag's filled d levels too high, so such a compound's gap is typically 0.6 to 1.1 eV too narrow, and can close."], "structure": {"cell": {"a": 6.325}, "sites": [["Tl", "1a", 0, 0, 0], ["Ag", "3c", 0, 0.5, 0.5], ["Ti", "1b", 0.5, 0.5, 0.5], ["Se", "4e", 0.2787, 0.2787, 0.2787]], "relaxed_in": "r²SCAN+rVV10", "starting_structure": "a calculated one, made by putting other elements into a structure from the Materials Project or the Crystallography Open Database and relaxing it with the learned potential PET-OMat"}, "values": {"sites": {"Tl": {"Vzz_1e21_V_per_m2": 0.0}, "Ag": {"Vzz_1e21_V_per_m2": -3.74, "asymmetry": 0.0, "Vzz_axis": "along ⟨100⟩"}, "Ti": {"Vzz_1e21_V_per_m2": 0.0}, "Se": {"Vzz_1e21_V_per_m2": -4.25, "asymmetry": 0.0}}}, "ground_state": {"method": "r²SCAN+rVV10", "program": "dft", "energy_above_hull_meV_per_atom": 48, "magnetic_order": "none"}, "notes_on_the_results": {"notes": ["Among the atoms of Ag, Vzz lies along 3 different directions.", "By Löwdin's projections, Ag's d orbitals hold 9.86 electrons, and dxy + dx²−y² − (dxz + dyz)/2 − dz² is +0.02, with z along the axis of Vzz. These counts move charge from anions to cations, so they compare only between sites with like neighbours, and to about 0.03 electron. A positive imbalance makes Vzz more positive, but uneven p orbitals, which aren't counted, often outweigh it."]}, "run_times": {"this_property": ["r²SCAN+rVV10 single point with electric field gradients (9 atoms, 256 k-points): 15 s on 4 vCPUs (Intel Xeon).", "r²SCAN+rVV10 single point (9 atoms, 256 k-points): 26 s on 4 vCPUs (Intel Xeon).", "Together these used 2.7 vCPU-minutes."]}}